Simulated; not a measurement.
{"formula": "SrSeO3", "space_group": "P2_1/c", "property": "point defect", "of": {"defect": "Na on Sr's site"}, "method": {"name": "HSE06 supercell at one k-point, with the atoms held where r²SCAN+rVV10 left them after a search in PBEsol, and corrected for its size", "program": "VASP 6.6.1, with our DFT code for the band gap and the permittivities, and pydefect 0.10.1 for the correction", "known_error": "Only two deep acceptors' levels were checked, which were 0.06 and 0.13 eV deeper than measured; it binds localised holes less deeply than our study in r²SCAN, by up to 2 eV in the widest gaps."}, "notes": ["Charges from +1 to −1 were calculated, in a supercell of 80 atoms whose images lie 11.4 Å apart. There, at one mean-value k-point, away from Γ, VASP relaxed nine defect structures with PBEsol, and then, with r²SCAN+rVV10, the best at each charge that the defect held. A relaxation stops, often at its first step in the second functional, once it is predicted to gain under 4 meV more in the first or 8 meV in the second, and that gain is counted. One that runs out of steps may have up to 50 meV left. The size correction (after Kumagai and Oba) uses a static permittivity of 9.1 to 16.7 by axis.", "This Na has no valence electron left to give once the defect's charge is −1, so at +1 the further holes are on the host's atoms. Only the nearest neighbours are listed, so longer bonds may be left out.", "The remaining notes are on the crystal's structure and ground state.", "The gap in r²SCAN+rVV10 is typically 20 to 30% too narrow, by our tests."], "caution": "Some of these results are doubtful; see the notes after them.", "structure": {"cell": {"a": 5.706, "b": 6.486, "c": 8.132, "beta": 95.38}, "sites": [["Sr", "4e", 0.1454, 0.215, 0.1746], ["Se", "4e", 0.3424, 0.6927, 0.0823], ["O", "4e", 0.0966, 0.6584, 0.5973], ["O", "4e", 0.3539, -0.0628, 0.7657], ["O", "4e", 0.2296, 0.5087, 0.9479]], "relaxed_in": "r²SCAN+rVV10", "starting_structure": "a calculated one from the Alexandria database"}, "values": {"host_band_gap_eV": 5.89, "stable_charges": null, "transition_levels": [{"charges": "+1/0", "above_valence_band_eV": null, "below_conduction_band_eV": null}, {"charges": "0/-1", "above_valence_band_eV": null, "below_conduction_band_eV": null}]}, "ground_state": {"method": "r²SCAN+rVV10", "program": "our DFT code", "energy_above_hull_meV_per_atom": 71, "magnetic_order": "none"}, "notes_on_the_results": {"notes": ["VASP then ran HSE06 on three of the defect's structures and on the perfect cell, with the atoms held. Those are the states that were stable in r²SCAN or might become so, and the hybrid hasn't tested any other charge. The valence-band top is the perfect cell's highest level, moved by r²SCAN's step from its k-point to the true top, and the gap of 5.9 eV is HSE06's by our DFT code.", "As the Fermi level rises through the gap, the defect's charge seems to go from +1 to 0, then −1. (+1/0) isn't settled: at a charge of 0, the study in r²SCAN, with self-interaction taken out, traps its hole, and the hybrid binds it less than that study does, and by under 0.6 eV if at all, on a structure from that study. The charge of +1 may not be stable at all, since the state at a charge of 0 may lie lower. (0/−1) isn't settled: at a charge of 0, the study in r²SCAN, with self-interaction taken out, traps its hole, and the hybrid binds it less than that study does, and by under 0.6 eV if at all, on a structure from that study. Whatever that state's energy, the charges +1 and −1 cross 0.27 eV above the valence-band top and 5.62 eV below the conduction-band bottom, so the acceptor level is at least that deep.", "Counting from the valence-band top, the study from r²SCAN+rVV10's energies, in the same gap, has (0/−1) at 1.01 eV. That study's energy at a charge of 0 isn't plain r²SCAN's, whose self-interaction tends to spread a carrier. The trapped hole's energy is taken from its orbital, as calculated in the same structure without that carrier.", "At a charge of −1, it has 7 O at 2.36 to 2.92 Å, where Sr had 8 O at 2.51 to 3.02 Å (of which 1 O is now 3.43 Å away). At a charge of +1, it has 7 O at 2.40 to 2.76 Å, where Sr had 8 O at 2.51 to 3.02 Å (of which 1 O is now 3.34 Å away), and lies 0.4 Å off the site, and two O have formed a bond of 1.48 Å.", "At a charge of +1, HSE06 leaves a force of 0.8 eV/Å, net of any in the perfect cell, on an atom, so that state might gain up to some tenths of an eV by relaxing. With self-interaction taken out, the study in r²SCAN traps a hole 1.01 eV from the valence-band top, at a charge of 0. Methods can differ by half an eV or more on such a carrier, even on one structure.", "These further numbers aren't settled. A state at a charge of 0 isn't counted, since a carrier is bound less than in r²SCAN with its self-interaction taken out. If it is counted, then by HSE06's own states, at +1, 0 and −1, (+1/0) lies 0.08 eV above the valence-band top, and (0/−1) lies 0.47 eV above the valence-band top.", "No starting structure put a second hole into the first one's distortion, so a state with two may lie lower than any here, which would deepen its level or add one.", "HSE06 often makes so wide a gap too narrow, by a few tenths of an eV or, in the widest, by over 2 eV, so levels may lie further from one edge or both than is given, and one just inside the true gap may be missed.", "The remaining notes are on the crystal's structure and ground state.", "The crystal's relaxation moved far from the starting structure.", "The crystal's strongest bonds, judged by their lengths, formed layers before its relaxation, and now form a three-dimensional network.", "The crystal lies 71 meV per atom above another structure of this formula, a measured one (COD 2213989) in space group P2_1/m."]}, "run_times": {"this_property": ["Our DFT code, r²SCAN single point (20 atoms, 36 k-points): 25 s on 4 vCPUs (Intel Xeon).", "Our DFT code, r²SCAN single point (20 atoms, 126 k-points): 17 s on 16 vCPUs (Intel Xeon).", "Our DFT code, r²SCAN single point with band energies (20 atoms, 36 k-points, bands at 94 k-points): 16 s on 16 vCPUs (Intel Xeon).", "Our DFT code, r²SCAN single point with band energies, 2 runs (20 atoms): 23 s (60 k-points, bands at 4 k-points) and 28 s (36 k-points, bands at 10 k-points) on 4 vCPUs (Intel Xeon).", "Our DFT code, HSE06 single point (20 atoms, 24 k-points): 51 s on 16 vCPUs (Intel Xeon).", "Our DFT code, r²SCAN DFPT Γ-point phonons, permittivity and Born charges with their ground state (20 atoms, 36 k-points, further k-points of its own for the field's response): 45 s on 16 vCPUs (Intel Xeon).", "pydefect, finite-size charge corrections, 21 runs: 2 to 3 s each on 4 vCPUs (AMD EPYC), summing to 46 s.", "Its runs, timed or not, include those on the perfect crystal, and the semilocal search for the defect's structures."]}}